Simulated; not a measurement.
{"formula": "BaCo2Cl6", "space_group": "C2/c", "property": "relaxed structure and formation energy", "method": {"name": "r²SCAN+U+rVV10 (U = 2.3 eV on Co)", "program": "dft", "known_error": "On oxides and halides with a U in our tests, it missed measured formation enthalpies by 0.03 eV per atom and volumes by 2% on average. Its competing phases and elements may have used any of our builds. Put on one zero, their energies agreed within 0.13 meV per atom in nine of ten, but about one magnetic run in fifty ended in another state."}, "notes": ["A learned potential took the relaxation's first steps, and DFT finished it. No distortion of lower symmetry was looked for, except any that an order of spins or orbitals brings, so the crystal may be unstable against one.", "The hull is built from a list of measured and predicted phases of these elements, in the same method. Most of those were relaxed by a learned potential and then loosely by DFT, which in a few left the potential's cell as it was.", "The energies of the metals with a U, and of O₂, F₂ and Cl₂, each have a shift that is fitted to measured formation enthalpies.", "A label such as Cl1 counts that element's sites, in the structure's order.", "The formation energy is relative to bcc Ba, Co's fitted energy and Cl₂'s fitted energy.", "Our list of phases has no other structure of this formula, so none was compared.", "In our tests on five chlorides and bromides, the gap in r²SCAN with a U was up to 1.5 eV too narrow.", "r²SCAN+U+rVV10 can choose the wrong magnetic order, or give one to a crystal that really has none."], "caution": "Some of these results are doubtful; see the notes after them.", "values": {"formation_energy_eV_per_atom": -1.598, "energy_above_hull_meV_per_atom": 94, "band_gap_eV": 3.35, "gap_is_direct": false, "least_direct_gap_eV": 3.37, "density_g_per_cm3": 3.15, "volume_Å3_per_atom": 27.43, "magnetic_order": "antiferromagnetic", "kind_of_order_is_decided_in_this_method": true, "net_moment_μB_per_formula_unit": 0.0, "dimensions_of_bonding": 3, "is_polar": false, "nearest_neighbours_Å": {"Co–Cl": 2.22, "Ba–Cl": 3.05}, "neighbours": {"Ba": "8 Cl at 3.05 to 3.32 Å [BaCl₈ square antiprism]", "Co": "4 Cl at 2.22 to 2.34 Å [CoCl₄ tetrahedron, angles 101 to 123°]", "Cl1": "1 Co at 2.26 Å and 2 Ba at 3.10 and 3.18 Å", "Cl2": "1 Co at 2.22 Å and 1 Ba at 3.05 Å", "Cl3": "2 Co at 2.33 and 2.34 Å (107° apart) and 1 Ba at 3.32 Å"}, "shortest_distances_of_other_pairs_Å": {"Co–Co": 3.75}, "lowest_mixture_of_other_formulas": [{"formula": "CoCl2", "space_group": "R-3m", "share_of_atoms": 0.667, "formation_energy_eV_per_atom": -1.06, "structure_is_from": "the Materials Project"}, {"formula": "BaCl2", "space_group": "Pnma", "share_of_atoms": 0.333, "formation_energy_eV_per_atom": -2.955, "structure_is_from": "the Materials Project"}], "energy_above_that_mixture_meV_per_atom": 94}, "structure": {"cell": {"a": 13.507, "b": 11.293, "c": 6.893, "beta": 110.05}, "sites": [["Ba", "4e", 0, 0.17, 0.25], ["Co", "8f", 0.1963, 0.4349, 0.2025], ["Cl", "8f", 0.1261, 0.0502, 0.6654], ["Cl", "8f", 0.1212, 0.2838, -0.0017], ["Cl", "8f", 0.1426, 0.4009, 0.4865]], "relaxed_in": "r²SCAN+U+rVV10 (U = 2.3 eV on Co)", "before_relaxation": {"source": "a calculated one from the Alexandria database", "space_group": "C2/c", "cell": {"a": 13.846, "b": 12.201, "c": 7.034, "beta": 110.14}, "sites": [["Ba", "4e", 0, 0.1545, 0.25], ["Co", "8f", 0.1981, 0.4326, 0.2118], ["Cl", "8f", 0.1276, 0.0563, 0.6691], ["Cl", "8f", 0.1344, 0.2759, 0.0583], ["Cl", "8f", 0.1396, 0.4312, 0.48]]}}, "notes_on_the_results": {"notes": ["The crystal's relaxation moved far from the starting structure.", "Through its 8 Cl, Ba shares edges with 2 Ba and 2 Co, and corners with 6 Co. Through its 4 Cl, Co shares an edge with 1 Ba, and corners with 3 Ba and 2 Co (Co–Cl–Co 107°).", "Occupations of the d shells' natural orbitals, out of 1 for each spin, with U = 2.3 eV on Co: Co, majority 1.00 × 4, 0.99 and minority 0.99 × 2, 0.14, 0.11, 0.08.", "The electrons with a U may settle in several states, and this is the lowest that a search found in this cell.", "The band gap is indirect, from the zone-boundary point k = (1, 0, −0.5) to a point near k = (0.4, 0, 0.32). The least direct gap lies at a point near k = (0.77, 0, 0.33). Here k is in the reciprocal axes of the conventional cell."]}, "run_times": {"relaxation_and_ground_state": ["The learned potential PET-OMat, first guess at the structure, which DFT may not use (18 atoms): 14 s on 4 vCPUs (AMD EPYC).", "r²SCAN+U+rVV10 single point, 18 runs (spin-polarised): from 6 s (18 atoms, 18 k-points) to 77 s (18 atoms, 90 k-points) on 16 vCPUs, summing to 6.5 min.", "r²SCAN+U+rVV10 single point, 7 runs (18 atoms, light settings): from 16 s (12 k-points) to 39 s (12 k-points, spin-polarised) on 4 vCPUs (Intel Xeon), summing to 3.8 min.", "r²SCAN+U+rVV10 search for the lowest filling of the orbitals, 2 runs (18 atoms, 9 k-points, spin-polarised, light settings): 64 s to 5.9 min each on 4 vCPUs (Intel Xeon).", "r²SCAN+U+rVV10 relaxation, 2 runs (18 atoms, spin-polarised): 14 s (24 k-points, 2 steps) and 59 s (18 k-points, 7 steps) on 16 vCPUs (Intel Xeon).", "r²SCAN+U+rVV10 single point with band energies, 3 runs (18 atoms, 90 k-points, spin-polarised): from 37 s (bands at 68 k-points) to 68 s (bands at 38 k-points) on 16 vCPUs, summing to 2.8 min.", "Together these used 3.5 vCPU-hours."]}}